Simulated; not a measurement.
{"material": "amorphous SiO₂/largely crystalline HfO₂ with an oxide layer of 75% Al and 25% Ca", "family": "dipole layers between amorphous silica and largely crystalline hafnia", "design": {"dopant": "Ca", "codopant": "Al", "share": 75}, "added_cations_1e14_per_cm2": {"Al": 5.44, "Ca": 1.81}, "method": "Learned potentials made this structure. NEP89 quenched the two films, and PET-MAD relaxed them, and then, with every mass set to 25 u, melted the middle of the stack at 5000 K, held it at 3200 K for 4.5 ps, cooled it to 1400 K in 9 ps and then to 100 K, and relaxed it. r²SCAN at 500 eV (PAW, Γ point, dipole correction) then relaxed it for up to 12 steps, towards 0.12 eV/Å. Atoms tagged 0 stayed where the potentials put them, and those tagged 2 moved as one body. The undoped stacks' and crystalline oxides' values were calculated beforehand in the DFT code, with the same PAW files. A threshold shift is the vacuum step of a blank, which is the same stack with a layer of HfO₂, less this stack's.", "check_against_measurements": "This method missed its check: for six elements, differences between mean shifts were 0.32 V off, where 0.25 was allowed and predicting no change gives 0.44. That supports a large change's direction, and not its size. The other quantities are unchecked. Measured with Al alone, in other stacks: +40 mV for each 10¹⁴/cm² (Suarez-Segovia et al., IEEE Electron Device Letters), and +0.12 V for 0.56 nm of its oxide (Zheng et al., IEEE Transactions on Electron Devices, 2022). No measured shift was compared for Ca.", "limits": "There is no silicon channel, gate metal or fixed charge, and the layer was put at the interface by hand. The potentials have no explicit long-range electrostatics. PET-MAD's energies favour large dipoles more than r²SCAN's do, so it probably exaggerates differences between layers. The slab's free faces can set its gap. The melt's height is fixed by an assumed volume for each oxide, which the added thickness mostly repeats.", "note": "This is one small glass. Its step scatters from glass to glass by 0.6 to 1.2 V, depending on the layer, so only the mean of many is a prediction. A state's shares are as the DFT code divides it among the atoms, and another division would give other shares.", "zero_of_the_shifts": "The blank only adds HfO₂ to HfO₂, which should shift nothing, yet its vacuum step lies 0.26 ± 0.05 V from that of the stack with no layer, for an unknown cause. So the zero of these shifts is unsure by about that much, and those from the blank were mostly more negative than the measured ones. This layer's mean shift is negative from the blank and positive from the stack with no layer, so the calculation doesn't show which way it moves a threshold.", "threshold_shift_of_all_cells_V": {"mean": -0.211, "standard_error": 0.076, "cells": 126, "mean_from_the_stack_with_no_layer": 0.06}, "r2SCAN": {"vacuum_step_hafnia_less_silica_eV": -2.075, "slab_gap_eV": 4.182, "highest_filled_state_shares": {"Si": 0.02, "O": 0.95, "Hf": 0.01, "Al": 0.01, "Ca": 0.0}, "lowest_empty_state_shares": {"Si": 0.0, "O": 0.4, "Hf": 0.6, "Al": 0.0, "Ca": 0.0}, "threshold_shift_V": 0.234, "largest_force_left_eV_per_angstrom": 0.085, "dopants": {"Al": {"effective_coordination_number": 4.03, "oxygen_bond_angstrom": 1.776, "share_of_its_oxygens_on_Si": 0.52, "share_of_its_oxygens_on_Hf": 0.48}, "Ca": {"effective_coordination_number": 4.13, "oxygen_bond_angstrom": 2.378, "share_of_its_oxygens_on_Si": 0.56, "share_of_its_oxygens_on_Hf": 0.56}}, "Si_O_Si_bridges": 43, "oxygens_on_one_Si": 11, "O_O_bonds": 0}, "structure_from_the_learned_potentials": {"cell_angstrom": [10.5, 10.5, 29.0], "elements": "Si O O O O Si Si O O O Si O Si O O Si Si O Si Si O O O O O O O Si O O Si O O O O O O O Si O Si Si O O Si O Si O O O O Si O O O O Si O O O Si O O Si O O Si O O Si Si Si O O O O Hf O O Hf Hf O O O O O Hf O O O O O Hf O O O Hf O O O O O O Hf O O Hf Hf Hf O O O O O Hf O O Hf Hf Hf O O Hf O O Hf O O O O Hf Hf O O Hf O Hf O Hf Hf O Hf Hf O O O O Al O Ca O O O O O Al Al Al O Ca O Al Al", "tags": "1111101001001000110101010100110100111100100110101001001000011110010110111121112112111211121211222122111121221212211111122222212121221122221222221111111111111111111", "positions_angstrom": [[7.816, 1.131, 14.89], [6.992, 7.156, 12.782], [2.967, 8.705, 10.624], [8.871, 9.025, 13.06], [8.214, 10.115, 15.389], [1.683, 9.349, 6.188], [9.176, 6.808, 9.938], [3.358, 4.165, 8.784], [4.925, 0.256, 5.946], [8.379, 8.038, 10.676], [9.61, 0.079, 6.372], [5.833, 0.377, 8.412], [3.572, 1.706, 11.697], [0.012, 7.313, 9.064], [5.95, 8.423, 5.616], [5.747, 9.278, 8.682], [8.402, 1.934, 10.314], [0.196, 9.94, 16.173], [7.364, 8.308, 6.46], [6.485, 0.803, 12.127], [2.105, 6.207, 8.031], [0.448, 3.878, 12.416], [8.967, 1.576, 6.194], [10.37, 0.177, 13.928], [4.511, 8.769, 7.737], [5.478, 8.604, 10.102], [7.072, 8.589, 8.044], [4.584, 9.181, 6.143], [6.638, 9.694, 12.017], [2.61, 0.464, 12.1], [1.116, 0.447, 8.493], [7.509, 1.243, 13.303], [8.209, 4.13, 6.884], [3.106, 8.949, 5.465], [8.719, 4.533, 13.46], [2.385, 5.182, 13.627], [6.889, 1.551, 10.765], [4.978, 1.326, 12.408], [8.014, 2.541, 7.116], [8.266, 6.064, 8.785], [7.686, 8.443, 12.116], [0.682, 6.831, 7.66], [0.907, 7.991, 6.581], [0.756, 9.096, 12.03], [5.497, 6.841, 13.354], [1.533, 2.036, 8.478], [9.687, 9.483, 14.898], [8.243, 2.182, 8.688], [1.965, 5.146, 10.788], [2.145, 10.183, 7.5], [6.48, 2.259, 6.709], [1.941, 9.754, 11.225], [10.131, 0.107, 7.93], [10.202, 5.732, 7.004], [9.344, 0.784, 10.985], [7.892, 6.78, 6.291], [8.597, 5.654, 7.235], [3.987, 2.076, 7.518], [8.492, 9.428, 6.053], [9.557, 5.796, 11.157], [1.968, 4.374, 12.243], [3.934, 6.448, 9.766], [8.791, 3.358, 10.983], [5.31, 1.259, 7.15], [0.48, 10.253, 5.494], [3.62, 1.888, 10.094], [3.064, 2.584, 8.716], [1.255, 10.472, 9.972], [4.475, 7.319, 12.189], [2.675, 5.5, 9.351], [4.229, 7.734, 10.671], [9.436, 4.408, 12.026], [1.997, 0.46, 17.887], [7.127, 2.869, 19.658], [1.913, 9.41, 21.721], [8.83, 5.911, 17.706], [7.21, 9.622, 18.011], [7.229, 4.188, 15.989], [8.911, 9.41, 21.72], [3.565, 9.574, 18.366], [1.879, 6.981, 19.41], [3.663, 9.084, 23.534], [3.616, 8.155, 19.849], [5.277, 5.264, 13.64], [0.232, 2.877, 19.552], [1.908, 1.438, 21.52], [0.158, 4.339, 18.031], [0.165, 8.12, 19.713], [3.659, 5.575, 19.625], [5.412, 4.158, 21.72], [8.904, 3.256, 17.951], [8.913, 4.162, 21.723], [5.319, 6.966, 19.401], [3.662, 0.392, 19.913], [3.662, 1.391, 23.474], [0.161, 6.643, 23.484], [3.664, 0.023, 22.003], [8.853, 0.395, 17.988], [7.162, 6.642, 23.479], [1.913, 4.162, 21.718], [0.192, 0.364, 19.854], [7.14, 0.312, 19.837], [3.687, 2.899, 19.353], [5.432, 1.697, 19.386], [0.165, 3.832, 23.533], [7.059, 8.152, 19.417], [5.412, 7.938, 23.11], [0.161, 0.025, 22.004], [7.209, 4.36, 18.182], [7.161, 3.832, 23.535], [1.854, 3.184, 17.57], [0.161, 9.086, 23.533], [8.91, 1.438, 21.523], [5.539, 3.135, 17.751], [3.571, 4.416, 17.752], [5.559, 5.718, 17.739], [3.656, 5.92, 16.054], [8.908, 1.772, 19.437], [8.922, 7.042, 19.481], [8.911, 7.938, 23.11], [8.913, 6.689, 21.526], [3.663, 6.642, 23.482], [5.411, 2.686, 23.109], [5.41, 1.437, 21.523], [0.162, 1.392, 23.476], [1.961, 1.831, 19.379], [7.16, 9.083, 23.534], [5.147, 7.63, 14.701], [5.41, 6.685, 21.526], [9.07, 8.42, 17.85], [8.912, 2.687, 23.109], [1.911, 7.939, 23.114], [10.332, 4.542, 15.928], [7.188, 5.618, 19.845], [0.162, 5.277, 22.011], [5.413, 9.408, 21.718], [3.663, 5.276, 22.008], [7.163, 1.391, 23.48], [0.23, 9.65, 18.198], [7.163, 5.274, 22.008], [1.911, 6.689, 21.529], [1.912, 2.687, 23.106], [7.163, 0.025, 22.006], [3.662, 3.833, 23.534], [4.166, 3.481, 15.621], [6.455, 1.486, 15.648], [9.022, 2.193, 15.204], [5.825, 3.035, 15.978], [4.787, 8.131, 17.676], [1.277, 6.334, 15.45], [9.74, 7.804, 15.247], [1.908, 8.408, 17.901], [2.987, 3.099, 12.306], [0.057, 5.576, 19.783], [6.979, 7.794, 16.576], [8.822, 3.967, 15.113], [3.888, 4.893, 14.59], [8.618, 7.297, 16.526], [5.377, 0.176, 17.969], [0.706, 1.56, 15.58], [1.758, 5.7, 17.804], [9.94, 10.222, 12.256], [5.28, 7.053, 16.348]]}, "structure_after_r2SCAN": {"cell_angstrom": [10.5, 10.5, 29.0], "elements": "Si O O O O Si Si O O O Si O Si O O Si Si O Si Si O O O O O O O Si O O Si O O O O O O O Si O Si Si O O Si O Si O O O O Si O O O O Si O O O Si O O Si O O Si O O Si Si Si O O O O Hf O O Hf Hf O O O O O Hf O O O O O Hf O O O Hf O O O O O O Hf O O Hf Hf Hf O O O O O Hf O O Hf Hf Hf O O Hf O O Hf O O O O Hf Hf O O Hf O Hf O Hf Hf O Hf Hf O O O O Al O Ca O O O O O Al Al Al O Ca O Al Al", "tags": "1111101001001000110101010100110100111100100110101001001000011110010110111121112112111211121211222122111121221212211111122222212121221122221222221111111111111111111", "positions_angstrom": [[7.636, 1.518, 14.789], [6.872, 7.35, 12.688], [2.861, 8.727, 10.444], [8.772, 9.232, 12.979], [8.007, 10.483, 15.237], [1.683, 9.349, 6.188], [9.141, 6.885, 9.909], [3.358, 4.165, 8.784], [4.925, 0.256, 5.946], [8.349, 8.148, 10.626], [9.61, 0.079, 6.372], [5.833, 0.377, 8.412], [3.467, 1.75, 11.704], [0.012, 7.313, 9.064], [5.95, 8.423, 5.616], [5.747, 9.278, 8.682], [8.302, 2.037, 10.295], [-0.06, 10.376, 16.022], [7.364, 8.308, 6.46], [6.379, 0.991, 12.072], [2.105, 6.207, 8.031], [0.275, 3.94, 12.412], [8.967, 1.576, 6.194], [10.235, 0.464, 13.744], [4.511, 8.769, 7.737], [5.45, 8.615, 10.101], [7.072, 8.589, 8.044], [4.584, 9.181, 6.143], [6.562, 9.885, 11.951], [2.623, 0.418, 12.082], [1.116, 0.447, 8.493], [7.387, 1.55, 13.202], [8.209, 4.13, 6.884], [3.106, 8.949, 5.465], [8.508, 4.766, 13.353], [2.194, 5.341, 13.481], [6.765, 1.701, 10.692], [4.884, 1.494, 12.429], [8.014, 2.541, 7.116], [8.266, 6.064, 8.785], [7.602, 8.622, 12.024], [0.682, 6.831, 7.66], [0.907, 7.991, 6.581], [0.704, 9.142, 12.02], [5.378, 7.067, 13.27], [1.533, 2.036, 8.478], [9.481, 9.845, 14.744], [8.243, 2.182, 8.688], [1.858, 5.14, 10.719], [2.145, 10.183, 7.5], [6.48, 2.259, 6.709], [1.902, 9.757, 11.189], [10.131, 0.107, 7.93], [10.202, 5.732, 7.004], [9.242, 0.881, 10.92], [7.892, 6.78, 6.291], [8.597, 5.654, 7.235], [3.987, 2.076, 7.518], [8.492, 9.428, 6.053], [9.517, 5.909, 11.147], [1.796, 4.415, 12.184], [3.932, 6.429, 9.791], [8.664, 3.475, 10.941], [5.31, 1.259, 7.15], [0.48, 10.253, 5.494], [3.586, 1.907, 10.109], [3.064, 2.584, 8.716], [1.17, 10.543, 10.005], [4.297, 7.491, 12.152], [2.675, 5.5, 9.351], [4.147, 7.788, 10.601], [9.291, 4.527, 11.98], [1.665, 1.018, 17.686], [6.809, 3.448, 19.524], [1.573, 10.035, 21.533], [8.482, 6.441, 17.55], [6.897, 10.174, 17.781], [6.959, 4.607, 15.843], [8.571, 10.035, 21.531], [3.237, 10.125, 18.181], [1.55, 7.55, 19.221], [3.323, 9.709, 23.346], [3.301, 8.748, 19.685], [5.129, 5.508, 13.615], [-0.08, 3.456, 19.393], [1.568, 2.063, 21.331], [-0.155, 4.886, 17.879], [-0.17, 8.701, 19.55], [3.332, 6.16, 19.446], [5.072, 4.784, 21.531], [8.59, 3.802, 17.802], [8.573, 4.787, 21.535], [4.987, 7.54, 19.213], [3.322, 0.977, 19.72], [3.321, 2.016, 23.286], [-0.179, 7.268, 23.296], [3.323, 0.648, 21.815], [8.535, 0.938, 17.802], [6.822, 7.267, 23.291], [1.573, 4.787, 21.53], [-0.134, 0.958, 19.67], [6.821, 0.907, 19.647], [3.378, 3.472, 19.174], [5.124, 2.242, 19.205], [-0.176, 4.457, 23.345], [6.71, 8.742, 19.224], [5.072, 8.563, 22.921], [-0.179, 0.65, 21.816], [6.894, 4.893, 18.036], [6.82, 4.457, 23.347], [1.543, 3.731, 17.415], [-0.179, 9.711, 23.344], [8.57, 2.063, 21.335], [5.272, 3.624, 17.596], [3.248, 4.936, 17.592], [5.255, 6.236, 17.567], [3.352, 6.322, 15.848], [8.586, 2.329, 19.251], [8.58, 7.616, 19.302], [8.571, 8.563, 22.922], [8.573, 7.314, 21.337], [3.323, 7.267, 23.293], [5.071, 3.312, 22.921], [5.069, 2.062, 21.335], [-0.179, 2.017, 23.288], [1.642, 2.398, 19.18], [6.82, 9.708, 23.346], [5.019, 7.953, 14.542], [5.07, 7.31, 21.338], [8.753, 8.96, 17.683], [8.572, 3.312, 22.921], [1.571, 8.564, 22.925], [10.026, 5.039, 15.801], [6.852, 6.208, 19.674], [-0.178, 5.902, 21.822], [5.073, 10.034, 21.529], [3.323, 5.901, 21.82], [6.822, 2.016, 23.292], [-0.096, 10.192, 18.042], [6.822, 5.899, 21.82], [1.57, 7.314, 21.34], [1.572, 3.312, 22.917], [6.823, 0.65, 21.818], [3.322, 4.458, 23.345], [3.893, 3.831, 15.518], [6.276, 1.89, 15.552], [8.842, 2.567, 15.128], [5.576, 3.437, 15.84], [4.371, 8.609, 17.462], [0.994, 6.706, 15.216], [9.505, 8.19, 15.167], [1.581, 8.962, 17.749], [2.758, 3.095, 12.302], [-0.276, 6.168, 19.603], [6.658, 8.35, 16.472], [8.567, 4.339, 15.035], [3.663, 5.217, 14.472], [8.295, 7.813, 16.387], [5.054, 0.685, 17.796], [0.559, 1.921, 15.337], [1.445, 6.249, 17.624], [9.908, 10.335, 12.124], [4.996, 7.527, 16.208]]}, "run_times": ["melt and quench of 2 cells with the learned potential PET-MAD, 64 runs (163 atoms): 1,989 to 5,285 s each on 4 vCPUs (AMD EPYC, Intel Xeon).", "r²SCAN relaxation, 127 runs (163 atoms): 100 to 832 s each on 16 vCPUs (AMD EPYC, Intel Xeon).", "HSE06 single point, 4 runs (163 atoms): 403 to 799 s each on 16 vCPUs (AMD EPYC, Intel Xeon)."]}